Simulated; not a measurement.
{"formula": "SrPdGa3", "space_group": "Cmcm", "property": "orbital make-up of the electronic states", "method": {"name": "r²SCAN, with Löwdin's projections of the states", "program": "our DFT code", "known_error": "In our tests on 61 crystals, our DFT code and VASP agreed within 0.05 eV on a centre and 1 point on a share nine times in ten, but another choice of orbitals often changes a share by 10 to 60% of itself, and typically moves a centre by 0.1 eV, or by 0.3 for an early metal's d and 0.7 for a metal's p."}, "notes": ["Our DFT code projects the states on free atoms' orbitals, made orthogonal by Löwdin's method, and our own script averages over energy, so counts and shares are approximate.", "A shell's centre is the mean energy of the middle 80% of its filled states, over all its element's atoms, and its marks are the means around their 10% and 90% points. Its count includes its share of the bonds, so a formally empty shell has one too.", "Energies are from the Fermi level, and states are counted down to −12 eV, or −17 for Ga 4s and Ga 4p. A shell may have gaps between its marks, so its centre is a mean and needn't be a level. Weight in a distant band can pull a mark far out, and the centre too.", "Densities of states are of both spins, and are converged to about 5%, except beside narrow peaks and in dips. Those at the Fermi level are averaged over about 0.1 eV, so beside a steep edge they take in its tail.", "The rest of the states lies in shells that aren't named, such as most elements' outer s, or in no orbital, as between the atoms. Most metals' empty p shells aren't projected on, so their neighbours' counts and shares take in part of that weight.", "The empty d shell of Sr is projected on for the shares, and not for the counts.", "The d shell of Sr is wide enough to take in part of the neighbours' states, so its weight at the Fermi level can be too high."], "values": {"filled_shells": {"Pd 4d": {"electrons_per_atom": 9.3, "centre_eV": -3.33, "lower_mark_eV": -4.6, "upper_mark_eV": -2.1}, "Ga 4s": {"electrons_per_atom": 1.2, "centre_eV": -6.19, "lower_mark_eV": -9.5, "upper_mark_eV": -1.9}, "Ga 4p": {"electrons_per_atom": 2.3, "centre_eV": -2.92, "lower_mark_eV": -7.4, "upper_mark_eV": -0.5}}, "states_at_the_fermi_level_per_eV_per_atom": 0.27, "mean_states_per_eV_per_atom_in_ranges_from_the_fermi_level": {"−1.5 to 0 eV": 0.45, "−0.3 to 0 eV": 0.3, "0 to 0.3 eV": 0.27, "0 to 1.5 eV": 0.31}, "shares_at_the_fermi_level_percent": {"Ga 4p": 54, "Sr 4d": 21, "Pd 4d": 13, "Ga 4s": 8, "the rest": 5}, "states_at_the_fermi_level_per_eV_per_atom_of_its_element": {"Sr 4d": 0.27, "Pd 4d": 0.17, "Ga 4s": 0.034, "Ga 4p": 0.24}}, "structure": {"cell": {"a": 6.437, "b": 10.433, "c": 6}, "sites": [["Sr", "4c", 0, 0.2356, 0.25], ["Pd", "4c", 0, 0.901, 0.25], ["Ga", "4c", 0, 0.6595, 0.25], ["Ga", "8e", 0.2799, 0, 0]], "relaxed_in": "r²SCAN", "starting_structure": "a calculated one from the Materials Project"}, "ground_state": {"method": "r²SCAN", "program": "our DFT code", "energy_above_hull_meV_per_atom": 0, "magnetic_order": "none"}, "notes_on_the_results": {"notes": ["Within 1.5 eV of the Fermi level the density of states, per eV and atom and averaged over about 0.1 eV, is highest (0.55) at −0.85 eV. Within 1.5 eV of the Fermi level it is lowest (0.26) at +0.05 eV."]}, "run_times": {"this_property": ["Our DFT code, r²SCAN single point with density of states, 2 runs (10 atoms, 294 k-points, 1,584-point k-mesh for the density of states): 15 s each on 16 vCPUs (AMD EPYC).", "Of these, the runs added for the analysis of the shells used 4.0 vCPU-minutes.", "Of these, the runs added for the analysis of the Fermi level used 4.0 vCPU-minutes."]}}